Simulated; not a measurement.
{"material": "Ca₅Ag₃ on AlGaAs₂(001)", "family": "metallic compounds on III–V and II–VI semiconductors", "design": {"semiconductor": "AlGaAs2", "face": "(001)", "contact": "Ca5Ag3"}, "name": "Ca₅Ag₃ on AlGaAs₂(001)", "semiconductor": "AlGaAs2", "semiconductor_face": "(001)", "contact": "Ca5Ag3", "contact_structure": "relaxed from COD 1509954", "contact_space_group": "I4/mcm", "spin": "none, so any magnetic order is left out", "terminating_element": null, "segregated_element": null, "method": "Periodic cells of alternating semiconductor and contact, each with two interfaces and its own orientation of the contact, which takes the strain. The learned potential PET-MAD chose each cell's endings and arrangement. Our DFT code then relaxed all but the semiconductor's middle in r²SCAN (PAW, 480 eV). A barrier joins r²SCAN's Fermi level to the bulk's HSE06 band edges through the electrostatic potential in that middle, with spin–orbit coupling in the valence edge. It and the interface energy are means of the cell's two interfaces. The interface energy is against the bulk semiconductor and the strained contact, whose strain energy is the learned potential's, at the chemical potentials given, which are in the middle of any range that is left free, and against the pure element for any added atoms. That with no reservoir has each cell at the potentials that favour it least, of those that the two crystals allow with the difference between the two mixed elements held as given. A relaxation has settled once its forces are under 0.12 eV/Å and the next step promises under 0.03 eV, or once they are under 0.35 eV/Å and two steps have gained under 0.03 eV.", "check_against_measurements": {"summary": "This method failed its comparison with measurements on such contacts. Against 47 published barriers of cleanly laid contacts on III–V crystals, nearly all pure metals and two on an antimony-covered face, it was 0.30 eV off (root mean square), and 0.19 eV too low on average. The difference between two contacts on one crystal was 0.22 eV off, which is worse than the 0.17 eV of predicting none, though the difference between two semiconductors under one metal did beat that. These compounds, the ordered alloys and interface energies are unchecked. So these values are this method's, and aren't known to be a real contact's.", "properties": {}}, "notes": ["arsenic's chemical potential is against its layers as r²SCAN relaxed them, which lie much further apart than in grey arsenic", "every interface is clean and at 0 K; the search lets the outer 3 to 4 Å of each crystal mix, which for a reactive metal can take up most or all of the contact, as that may be only 11 Å thick", "the search is short and can miss the lowest arrangement, and the barriers have no image lowering or band bending", "the k-mesh is shifted to leave out the zone's centre, so states at a band's very edge aren't sampled; a negative barrier means that the Fermi level lies in the band, and its size is rough", "VASP supplied the band edges' small steps from the k-mesh to the true extrema, and the spin–orbit shift", "the two mixed elements' chemical potentials differ as the energies of formation of AlAs and GaAs do, or as nearly as the contact allows", "AlGaAs₂ is an ordered crystal, which stands for the alloy with equal parts", "a parent compound's calculated gap is 0.2 to 0.4 eV too narrow, so this crystal's is probably narrower than the real alloy's"], "caution": "Some of these results are doubtful; see the notes after them.", "electron_barrier_eV": 0.81, "hole_barrier_eV": 0.93, "hse06_band_gap_eV": 1.74, "interface_energy_J_per_m2": -1.37, "interface_energy_with_no_reservoir_J_per_m2": -0.94, "values_are": "means over the cells", "cells_without_a_result": 0, "barrier_standard_error_eV": 0.14, "barrier_standard_error_is": "from the difference between a cell's two interfaces", "chemical_potentials_against_the_elements_eV": {"Al": -0.79, "Ga": -0.45, "As": -0.45, "Ca": -0.21, "Ag": -0.34}, "cells": [{"contact_face": "(001)", "contact_strains_percent": [1.0, 1.0], "area_angstrom2": 64.5, "formula": "Ag14Al16As38Ca29Ga16", "electron_barrier_eV": 0.82, "hole_barrier_eV": 0.91, "interface_energy_J_per_m2": -1.37, "rough_electron_barriers_at_the_semiconductors_upper_and_lower_faces_from_the_field_in_its_middle_eV": [1.03, 0.62], "k_mesh": [4, 4, 1], "largest_force_eV_per_angstrom": 0.106, "relaxation_settled": true, "thickest_mixed_layer_angstrom": 4.1, "contact_atoms": 43, "contact_atoms_over_3.6_angstrom_from_the_semiconductors": 24, "structure_from_the_learned_potential": {"lattice_angstrom": [[8.029, 0.0, 0.0], [0.0, 8.029, 0.0], [2.788, 0.245, 44.502]], "species": ["Ca", "Ca", "Ca", "Ca", "Ag", "Ag", "As", "Ca", "Ca", "Ca", "As", "Ca", "As", "As", "Ca", "Al", "Al", "Al", "Al", "As", "As", "As", "As", "Ga", "Ga", "Ga", "Ga", "As", "As", "As", "As", "Al", "Al", "Al", "Al", "As", "As", "As", "As", "Ga", "Ga", "Ga", "Ga", "As", "As", "As", "As", "Al", "Al", "Al", "Al", "As", "As", "As", "As", "Ga", "Ga", "Ga", "Ga", "As", "As", "As", "As", "Al", "Al", "Al", "Al", "As", "As", "As", "As", "Ga", "Ga", "Ga", "Ga", "As", "As", "As", "As", "Ca", "Ca", "Ca", "Ca", "As", "As", "Ag", "Ag", "Ca", "Ca", "Ca", "Ca", "Ca", "Ca", "Ag", "Ag", "Ag", "Ag", "Ca", "Ca", "Ca", "Ca", "Ag", "Ag", "Ca", "Ca", "Ca", "Ca", "Ca", "Ca", "Ag", "Ag", "Ag", "Ag"], "cartesian_positions_angstrom": [[3.564, 1.71, -16.594], [4.722, 5.853, -16.534], [0.846, 4.313, -16.368], [7.531, 0.658, -16.315], [1.916, 7.033, -15.376], [5.984, 3.338, -15.362], [1.602, 2.03, -14.559], [7.002, 5.762, -13.3], [3.592, 0.139, -13.127], [3.394, 3.827, -12.939], [1.7, 6.11, -12.353], [0.331, 0.977, -12.218], [5.856, 7.912, -11.448], [6.007, 3.876, -11.424], [0.706, 4.146, -10.429], [2.303, 1.57, -10.055], [2.05, 6.992, -9.988], [5.919, 5.973, -9.953], [5.974, 1.89, -9.945], [0.08, 1.964, -8.606], [3.904, 6.009, -8.582], [8.016, 6.14, -8.57], [4.075, 1.974, -8.43], [0.005, 4.046, -7.128], [3.971, 4.031, -7.106], [4.043, 7.971, -7.085], [8.034, 0.045, -7.048], [6.03, -0.005, -5.654], [6.012, 4.026, -5.712], [2.029, -0.004, -5.671], [1.986, 4.013, -5.677], [6.022, 6.022, -4.256], [6.022, 2.007, -4.256], [2.007, 6.022, -4.256], [2.007, 2.007, -4.256], [0.0, 6.022, -2.844], [0.0, 2.007, -2.844], [4.015, 6.022, -2.844], [4.015, 2.007, -2.844], [0.0, 0.0, -1.422], [0.0, 4.015, -1.422], [4.015, 0.0, -1.422], [4.015, 4.015, -1.422], [6.022, 0.0, 0.0], [6.022, 4.015, 0.0], [2.007, 0.0, 0.0], [2.007, 4.015, 0.0], [6.022, 6.022, 1.411], [6.022, 2.007, 1.411], [2.007, 6.022, 1.411], [2.007, 2.007, 1.411], [0.0, 6.022, 2.822], [0.0, 2.007, 2.822], [4.015, 6.022, 2.822], [4.015, 2.007, 2.822], [0.0, 0.0, 4.245], [0.0, 4.015, 4.245], [4.015, 0.0, 4.245], [4.015, 4.015, 4.245], [6.018, -0.004, 5.672], [6.022, 4.013, 5.658], [2.011, -0.004, 5.689], [2.008, 4.015, 5.684], [6.018, 2.013, 7.062], [6.011, 6.01, 7.068], [2.007, 2.009, 7.096], [2.014, 6.017, 7.105], [8.004, 6.005, 8.487], [8.006, 2.014, 8.488], [4.033, 2.019, 8.499], [4.036, 5.996, 8.519], [8.009, 8.022, 9.884], [4.043, 0.009, 9.902], [7.989, 4.013, 9.931], [4.046, 3.991, 9.976], [2.022, -0.002, 11.333], [1.954, 4.013, 11.474], [6.056, 4.014, 11.565], [6.005, 0.011, 11.569], [3.96, 6.005, 12.462], [0.05, 1.963, 12.443], [0.068, 6.093, 12.491], [3.87, 2.038, 12.655], [1.785, 0.528, 14.669], [3.834, 4.263, 14.889], [1.189, 3.335, 15.208], [4.911, 7.262, 15.384], [6.363, 4.632, 16.202], [2.174, 6.143, 16.287], [7.502, 0.725, 16.321], [3.646, 1.867, 16.454], [4.977, 7.325, 18.634], [0.909, 3.372, 18.481], [7.924, 6.353, 18.576], [5.962, 2.359, 18.611], [1.892, 0.327, 18.614], [3.948, 4.354, 18.528], [7.628, 0.703, 20.695], [3.569, 2.023, 20.677], [6.289, 4.667, 20.71], [2.251, 5.996, 20.667], [4.922, 7.357, 22.182], [0.923, 3.364, 22.242], [2.268, 0.675, 23.73], [7.598, 6.06, 23.738], [6.273, 1.981, 23.735], [3.576, 4.724, 23.731], [0.913, 3.406, 25.827], [4.877, 7.336, 25.895], [3.909, 2.359, 25.785], [1.939, 6.381, 25.945], [5.921, 4.356, 25.818], [8.0, 0.35, 25.842]]}, "structure_relaxed_in_r2scan": {"lattice_angstrom": [[8.029, 0.0, 0.0], [0.0, 8.029, 0.0], [2.792, 0.255, 44.547]], "species": ["Ca", "Ca", "Ca", "Ca", "Ag", "Ag", "As", "Ca", "Ca", "Ca", "As", "Ca", "As", "As", "Ca", "Al", "Al", "Al", "Al", "As", "As", "As", "As", "Ga", "Ga", "Ga", "Ga", "As", "As", "As", "As", "Al", "Al", "Al", "Al", "As", "As", "As", "As", "Ga", "Ga", "Ga", "Ga", "As", "As", "As", "As", "Al", "Al", "Al", "Al", "As", "As", "As", "As", "Ga", "Ga", "Ga", "Ga", "As", "As", "As", "As", "Al", "Al", "Al", "Al", "As", "As", "As", "As", "Ga", "Ga", "Ga", "Ga", "As", "As", "As", "As", "Ca", "Ca", "Ca", "Ca", "As", "As", "Ag", "Ag", "Ca", "Ca", "Ca", "Ca", "Ca", "Ca", "Ag", "Ag", "Ag", "Ag", "Ca", "Ca", "Ca", "Ca", "Ag", "Ag", "Ca", "Ca", "Ca", "Ca", "Ca", "Ca", "Ag", "Ag", "Ag", "Ag"], "cartesian_positions_angstrom": [[3.556, 1.707, -16.622], [4.756, 5.817, -16.589], [0.834, 4.29, -16.429], [7.571, 0.645, -16.35], [1.984, 6.998, -15.472], [5.958, 3.319, -15.382], [1.61, 2.049, -14.554], [6.976, 5.752, -13.343], [3.613, 0.125, -13.178], [3.412, 3.898, -13.066], [1.679, 6.144, -12.326], [0.346, 0.956, -12.256], [5.854, 7.932, -11.433], [5.965, 3.894, -11.406], [0.68, 4.154, -10.471], [2.273, 1.557, -9.996], [2.016, 6.969, -9.981], [5.909, 5.981, -9.964], [5.972, 1.901, -9.957], [0.074, 1.96, -8.59], [3.898, 6.022, -8.575], [8.005, 6.127, -8.552], [4.078, 1.984, -8.43], [-0.001, 4.036, -7.136], [3.974, 4.04, -7.11], [4.045, 7.982, -7.083], [8.022, 0.038, -7.043], [6.023, -0.005, -5.642], [6.012, 4.027, -5.708], [2.024, -0.002, -5.671], [1.985, 4.013, -5.678], [6.022, 6.022, -4.256], [6.022, 2.007, -4.256], [2.007, 6.022, -4.256], [2.007, 2.007, -4.256], [0.0, 6.022, -2.844], [0.0, 2.007, -2.844], [4.015, 6.022, -2.844], [4.015, 2.007, -2.844], [0.0, 0.0, -1.422], [0.0, 4.015, -1.422], [4.015, 0.0, -1.422], [4.015, 4.015, -1.422], [6.022, 0.0, 0.0], [6.022, 4.015, 0.0], [2.007, 0.0, 0.0], [2.007, 4.015, 0.0], [6.022, 6.022, 1.411], [6.022, 2.007, 1.411], [2.007, 6.022, 1.411], [2.007, 2.007, 1.411], [0.0, 6.022, 2.822], [0.0, 2.007, 2.822], [4.015, 6.022, 2.822], [4.015, 2.007, 2.822], [0.0, 0.0, 4.245], [0.0, 4.015, 4.245], [4.015, 0.0, 4.245], [4.015, 4.015, 4.245], [6.017, -0.004, 5.657], [6.021, 4.012, 5.645], [2.01, -0.003, 5.672], [2.007, 4.015, 5.671], [6.019, 2.011, 7.067], [6.011, 6.01, 7.069], [2.005, 2.006, 7.102], [2.013, 6.02, 7.108], [8.003, 6.012, 8.477], [8.006, 2.011, 8.487], [4.032, 2.019, 8.496], [4.035, 6.0, 8.512], [7.997, 8.02, 9.893], [4.04, 0.009, 9.906], [7.981, 4.019, 9.921], [4.045, 3.994, 9.967], [2.015, -0.002, 11.334], [1.948, 4.023, 11.433], [6.056, 4.014, 11.524], [6.0, 0.016, 11.535], [3.959, 5.996, 12.472], [0.052, 1.971, 12.463], [0.075, 6.088, 12.528], [3.84, 2.052, 12.68], [1.786, 0.535, 14.675], [3.847, 4.254, 14.873], [1.154, 3.345, 15.201], [4.936, 7.269, 15.383], [6.352, 4.624, 16.216], [2.192, 6.133, 16.278], [7.522, 0.727, 16.348], [3.646, 1.876, 16.458], [4.991, 7.327, 18.634], [0.903, 3.374, 18.463], [7.944, 6.362, 18.564], [5.948, 2.361, 18.614], [1.889, 0.337, 18.596], [3.955, 4.35, 18.562], [7.628, 0.716, 20.702], [3.548, 2.015, 20.671], [6.301, 4.67, 20.724], [2.259, 5.999, 20.65], [4.944, 7.356, 22.201], [0.907, 3.368, 22.267], [2.276, 0.67, 23.771], [7.603, 6.059, 23.77], [6.269, 1.966, 23.762], [3.566, 4.733, 23.744], [0.915, 3.402, 25.828], [4.903, 7.334, 25.89], [3.894, 2.346, 25.784], [1.954, 6.391, 25.933], [5.909, 4.336, 25.82], [8.023, 0.358, 25.883]]}}, {"contact_face": "(101)", "contact_strains_percent": [1.0, -5.2], "area_angstrom2": 64.5, "formula": "Ag12Al16As36Ca24Ga15", "electron_barrier_eV": 0.79, "hole_barrier_eV": 0.95, "interface_energy_J_per_m2": -1.37, "rough_electron_barriers_at_the_semiconductors_upper_and_lower_faces_from_the_field_in_its_middle_eV": [0.98, 0.6], "k_mesh": [4, 4, 1], "largest_force_eV_per_angstrom": 0.064, "relaxation_settled": true, "thickest_mixed_layer_angstrom": 2.7, "contact_atoms": 36, "contact_atoms_over_3.6_angstrom_from_the_semiconductors": 16, "structure_from_the_learned_potential": {"lattice_angstrom": [[-8.029, 0.0, 0.0], [-4.015, -8.029, 0.0], [5.602, 3.468, 39.336]], "species": ["Ag", "Ca", "Ag", "Ag", "As", "Ca", "Ca", "Ca", "Ca", "As", "As", "As", "As", "Al", "Al", "Al", "Al", "As", "As", "As", "As", "Ga", "Ga", "Ga", "Ga", "As", "As", "As", "As", "Al", "Al", "Al", "Al", "As", "As", "As", "As", "Ga", "Ga", "Ga", "Ga", "As", "As", "As", "As", "Al", "Al", "Al", "Al", "As", "As", "As", "As", "Ga", "Ga", "Ga", "Ga", "As", "As", "As", "As", "Al", "Al", "Al", "Al", "As", "As", "As", "As", "Ga", "Ga", "Ga", "Ca", "Ca", "Ca", "Ca", "As", "As", "Ag", "As", "Ca", "Ag", "Ca", "Ag", "Ca", "Ca", "Ca", "Ag", "Ca", "Ag", "Ca", "Ag", "Ca", "Ca", "Ca", "Ag", "Ca", "Ag", "Ca", "Ag", "Ca", "Ca", "Ca"], "cartesian_positions_angstrom": [[-11.322, -6.794, -15.453], [-10.182, -3.934, -14.746], [-4.167, -1.756, -15.52], [-1.702, -0.464, -14.809], [-7.456, -4.236, -14.907], [-4.097, -6.118, -12.49], [-4.064, -1.904, -12.426], [-7.975, -5.974, -12.476], [-7.929, -2.07, -12.562], [-2.033, -4.006, -11.597], [-6.044, 0.011, -11.48], [-2.005, -0.007, -11.489], [-5.99, -4.007, -11.388], [-10.05, -6.022, -9.952], [-1.995, -2.01, -9.954], [-6.012, -6.003, -9.88], [-6.027, -2.005, -9.878], [-8.047, -6.014, -8.535], [-8.045, -2.01, -8.516], [-3.998, -6.02, -8.51], [-3.994, -1.999, -8.527], [-8.035, -4.015, -7.086], [-8.027, 0.001, -7.082], [-8.027, -8.023, -7.096], [-4.009, -4.004, -7.087], [-2.006, -4.015, -5.67], [-6.022, -4.014, -5.68], [-10.031, -8.034, -5.676], [-6.022, -8.024, -5.676], [-10.037, -6.022, -4.256], [-6.022, -6.022, -4.256], [-6.022, -2.007, -4.256], [-2.007, -2.007, -4.256], [-8.029, -6.022, -2.844], [-4.015, -6.022, -2.844], [-4.015, -2.007, -2.844], [-8.029, -2.007, -2.844], [-8.029, -4.015, -1.422], [-4.015, -4.015, -1.422], [-4.015, 0.0, -1.422], [0.0, 0.0, -1.422], [-2.007, -4.015, 0.0], [-6.022, -4.015, 0.0], [-10.037, -8.029, 0.0], [-6.022, -8.029, 0.0], [-10.037, -6.022, 1.411], [-6.022, -6.022, 1.411], [-6.022, -2.007, 1.411], [-2.007, -2.007, 1.411], [-8.029, -6.022, 2.822], [-4.015, -6.022, 2.822], [-4.015, -2.007, 2.822], [-8.029, -2.007, 2.822], [-8.029, -4.015, 4.245], [-4.015, -4.015, 4.245], [-4.015, 0.0, 4.245], [0.0, 0.0, 4.245], [-2.012, -3.997, 5.668], [-6.024, -3.988, 5.678], [-10.036, -8.092, 5.68], [-6.014, -8.022, 5.669], [-10.071, -6.05, 7.0], [-5.885, -5.996, 7.05], [-1.973, -1.982, 7.096], [-6.113, -2.041, 7.184], [-8.02, -6.017, 8.371], [-3.99, -2.02, 8.548], [-3.91, -6.219, 8.57], [-8.14, -1.911, 8.677], [-3.192, -4.116, 9.64], [-8.71, -7.938, 9.803], [-8.621, -4.098, 9.895], [-6.062, -5.852, 10.418], [-6.207, -2.118, 10.79], [-1.876, -1.932, 11.519], [-10.058, -6.334, 11.806], [-4.234, -4.123, 12.014], [-7.444, -7.638, 12.252], [-7.978, -4.168, 12.712], [-7.46, -0.692, 13.115], [-5.196, -6.397, 13.668], [-2.483, -4.371, 14.238], [-5.251, -2.459, 14.207], [-7.488, -8.078, 14.876], [-0.996, -1.868, 15.342], [-10.452, -7.463, 15.604], [-7.834, -5.077, 15.928], [-5.482, -7.044, 16.665], [-3.843, -4.411, 17.112], [-6.484, -2.547, 17.481], [-3.814, -0.634, 17.897], [-9.513, -6.059, 18.387], [-7.768, 0.01, 19.038], [-6.427, -5.59, 19.296], [-9.167, -3.199, 19.437], [-3.487, -5.158, 20.417], [-5.159, -2.568, 20.614], [-2.447, -0.635, 20.86], [-9.051, -6.745, 21.353], [-7.567, -4.145, 21.903], [-5.508, -6.284, 22.883], [-2.561, -3.315, 23.037], [-7.671, -1.2, 22.806]]}, "structure_relaxed_in_r2scan": {"lattice_angstrom": [[-8.029, 0.0, 0.0], [-4.015, -8.029, 0.0], [5.63, 3.436, 39.408]], "species": ["Ag", "Ca", "Ag", "Ag", "As", "Ca", "Ca", "Ca", "Ca", "As", "As", "As", "As", "Al", "Al", "Al", "Al", "As", "As", "As", "As", "Ga", "Ga", "Ga", "Ga", "As", "As", "As", "As", "Al", "Al", "Al", "Al", "As", "As", "As", "As", "Ga", "Ga", "Ga", "Ga", "As", "As", "As", "As", "Al", "Al", "Al", "Al", "As", "As", "As", "As", "Ga", "Ga", "Ga", "Ga", "As", "As", "As", "As", "Al", "Al", "Al", "Al", "As", "As", "As", "As", "Ga", "Ga", "Ga", "Ca", "Ca", "Ca", "Ca", "As", "As", "Ag", "As", "Ca", "Ag", "Ca", "Ag", "Ca", "Ca", "Ca", "Ag", "Ca", "Ag", "Ca", "Ag", "Ca", "Ca", "Ca", "Ag", "Ca", "Ag", "Ca", "Ag", "Ca", "Ca", "Ca"], "cartesian_positions_angstrom": [[-11.349, -6.795, -15.526], [-10.154, -3.93, -14.828], [-4.211, -1.764, -15.523], [-1.706, -0.585, -14.902], [-7.416, -4.269, -14.851], [-4.108, -6.146, -12.568], [-4.047, -1.884, -12.472], [-7.967, -5.961, -12.493], [-7.924, -2.102, -12.639], [-2.043, -4.011, -11.566], [-6.046, 0.0, -11.448], [-2.003, 0.01, -11.435], [-5.971, -4.006, -11.366], [-10.061, -6.026, -9.958], [-1.995, -2.006, -9.956], [-6.003, -5.998, -9.874], [-6.024, -2.011, -9.882], [-8.051, -6.01, -8.532], [-8.044, -2.011, -8.51], [-3.996, -6.016, -8.492], [-3.992, -2.001, -8.517], [-8.037, -4.016, -7.094], [-8.028, -0.002, -7.088], [-8.026, -8.021, -7.106], [-4.008, -4.003, -7.088], [-2.006, -4.013, -5.665], [-6.024, -4.014, -5.677], [-10.03, -8.033, -5.675], [-6.024, -8.023, -5.675], [-10.037, -6.022, -4.256], [-6.022, -6.022, -4.256], [-6.022, -2.007, -4.256], [-2.007, -2.007, -4.256], [-8.029, -6.022, -2.844], [-4.015, -6.022, -2.844], [-4.015, -2.007, -2.844], [-8.029, -2.007, -2.844], [-8.029, -4.015, -1.422], [-4.015, -4.015, -1.422], [-4.015, 0.0, -1.422], [0.0, 0.0, -1.422], [-2.007, -4.015, 0.0], [-6.022, -4.015, 0.0], [-10.037, -8.029, 0.0], [-6.022, -8.029, 0.0], [-10.037, -6.022, 1.411], [-6.022, -6.022, 1.411], [-6.022, -2.007, 1.411], [-2.007, -2.007, 1.411], [-8.029, -6.022, 2.822], [-4.015, -6.022, 2.822], [-4.015, -2.007, 2.822], [-8.029, -2.007, 2.822], [-8.029, -4.015, 4.245], [-4.015, -4.015, 4.245], [-4.015, 0.0, 4.245], [0.0, 0.0, 4.245], [-2.012, -3.998, 5.656], [-6.018, -3.981, 5.663], [-10.041, -8.094, 5.671], [-6.013, -8.016, 5.658], [-10.074, -6.049, 7.003], [-5.875, -5.986, 7.044], [-1.97, -1.984, 7.093], [-6.108, -2.044, 7.19], [-8.008, -6.009, 8.336], [-3.978, -1.997, 8.531], [-3.91, -6.218, 8.56], [-8.138, -1.91, 8.66], [-3.2, -4.105, 9.631], [-8.668, -7.91, 9.788], [-8.607, -4.095, 9.865], [-6.046, -5.85, 10.406], [-6.184, -2.082, 10.778], [-1.862, -1.92, 11.519], [-10.083, -6.356, 11.79], [-4.244, -4.11, 12.007], [-7.448, -7.648, 12.189], [-7.976, -4.18, 12.718], [-7.462, -0.674, 13.106], [-5.222, -6.381, 13.657], [-2.431, -4.399, 14.258], [-5.247, -2.426, 14.172], [-7.489, -8.078, 14.868], [-0.981, -1.875, 15.318], [-10.466, -7.437, 15.586], [-7.833, -5.058, 15.987], [-5.515, -7.068, 16.658], [-3.853, -4.422, 17.132], [-6.491, -2.534, 17.546], [-3.834, -0.634, 17.879], [-9.513, -6.066, 18.41], [-7.788, 0.012, 19.036], [-6.441, -5.606, 19.333], [-9.192, -3.209, 19.503], [-3.51, -5.156, 20.396], [-5.142, -2.582, 20.628], [-2.5, -0.63, 20.792], [-9.097, -6.714, 21.405], [-7.553, -4.16, 21.937], [-5.51, -6.334, 22.904], [-2.55, -3.332, 23.076], [-7.686, -1.234, 22.826]]}}], "notes_on_the_results": {"notes": ["in cells 1 and 2 the two interfaces together are rich in the semiconductor's anions, as the search could choose among a face's endings and add atoms; a real contact with fewer to draw on could have another barrier", "in all of its cells the two crystals have mixed, so the interface isn't abrupt: the barrier there is that of the mixed layer found, and not of the contact's own crystal and face, and the interface energy includes the heat of that reaction, as far as this thin cell and short search let it go", "the search could add or remove atoms at the chemical potentials given, as if from a reservoir, and the interface energy includes what that gained; had the two crystals been their only source, with pure elements left over or the alloy's proportions shifted, the same cells would give −0.94 J/m², or less if those elements reacted in turn", "along (001) this ordered alloy is a stack of pure planes, and the search tried only three of each face's four endings, so which parent compound's layer meets the contact, and a surplus of up to a plane, may come from that limit or from only a slight preference"]}, "run_times": ["structure search with the learned potential PET-MAD, 2 runs (103 to 113 atoms): 307 to 333 s each on 16 vCPUs (Intel Xeon).", "r²SCAN relaxation in our DFT code, 2 runs (103 to 113 atoms): 108 to 163 s each on 16 vCPUs (AMD EPYC, Intel Xeon).", "r²SCAN single point in our DFT code (113 atoms): 1,452 s on 16 vCPUs (Intel Xeon).", "r²SCAN single point in our DFT code (103 atoms): 197 s on 16 vCPUs (AMD EPYC)."]}